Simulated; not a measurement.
{"fragment": "CH3CHCHCCH", "formula": "C5H6", "face": "Mo(321)", "about": "Part of a network of reactions for the thermal atomic layer deposition of Mo on itself. The slab was cut from the crystal at rev-vdW-DF2's lattice (a = 3.149 Å), and is 8.2 Å thick, with its lowest 45% of atoms held. It has narrow (110) terraces, between close-packed steps. In rev-vdW-DF2's tests of this slab with Cl, CO and an adatom, a finer k-mesh than the energies' moved an energy of adsorption by up to 0.02 eV (0.9%), a wider cell (where the site was the same) by 0.010 eV (0.5%), and more held layers by 0.007 eV (0.4%), where the percentages are of those energies' mean size.", "method": "Plane-wave PAW DFT. rev-vdW-DF2 made the structures and vibrations, from starts that learned potentials proposed, and r²SCAN+rVV10, optB88-vdW and RPBE are single points on those structures. optB88-vdW is close kin to rev-vdW-DF2, so their agreement shows little, and RPBE has no dispersion, so it binds large fragments too weakly. A star marks what is adsorbed. Each fragment is alone in its cell on a clean face, where a film that grows is crowded and rough. Energies are electronic, with no zero-point energy unless they say so. The slab is Mo66, with its lowest 30 atoms held, in a cell of 1.11 nm² by 25 Å, with a dipole correction. Its k-mesh is 2×2 shifted for structures and 3×3 for energies, which are extrapolated from a Gaussian smearing of 0.2 eV. Each energy had a search for lower electronic states. rev-vdW-DF2's also tested for a magnet, and the other methods have spin only where it found one. Free molecules and solids were relaxed in rev-vdW-DF2 too, in cells and meshes of their own, and each method has one cutoff for them and the slab. Atoms count as bonded within 1.22 times the sum of their covalent radii plus 0.1 Å, and hollows of different stacking aren't told apart. Wavenumbers are with the slab held still, so by the reduced mass the stretch of a bond to one of its atoms is too low, by up to about half where that atom is much the lighter.", "search": "The learned potential PET-MAD relaxed 112 starts, which were made by docking it at random sites. It then tried 96 changes to the lowest. Another learned potential relaxed 144 more starts. DFT relaxed 5 of the proposed structures.", "known_errors": ["Against 9 binding energies of H, O and small molecules on Ru, Rh and Ir, derived from measurements, the mean absolute error was 0.33 eV (29% of the mean size) in rev-vdW-DF2, 0.49 (43%) in r²SCAN+rVV10, 0.33 (29%) in optB88-vdW and 0.29 (25%) in RPBE. In rev-vdW-DF2, all of them were too strong. RPBE's error is mostly that of NH₃ and two alkanes, which it binds too weakly or not at all. In rev-vdW-DF2, 7 differences between them of over 0.2 eV (0.61 on average) were 25% off, and 100% had the right sign. So rev-vdW-DF2 missed our pass mark (0.2 eV and 25%, with differences under 50% off and 85% right in sign). Trends between faces are barely tested. No measured case had a halogen, a precursor or a large ligand, or was on Mo or a compound.", "A random 75 early fragments were searched again, about three times as hard and from another seed. In rev-vdW-DF2 that found a state over 0.1 eV lower (3% of a mean formation energy) in 6 of them, by at most 0.8 eV. The larger ones among them had had about 50 to 65 starts on PET-MAD, where later ones have 112."], "first_starts_that_became_something_else_on_PET-MAD": {"CH3CCHCCH* + H*": 1}, "adsorption_energy_eV": {"reaction": "CH3CHCHCCH(g) → CH3CHCHCCH*", "rev-vdW-DF2": -4.62, "r²SCAN+rVV10": -5.07, "optB88-vdW": -4.34, "RPBE": -3.04, "range": "2.03 eV, 48% of their mean size (0.73 eV without RPBE)", "signs": "agree"}, "formation_energy_eV": {"reaction": "5 CH4(g) → CH3CHCHCCH* + 7 H2(g)", "rev-vdW-DF2": 2.72, "r²SCAN+rVV10": 3.07, "optB88-vdW": 2.9, "RPBE": 4.68, "range": "1.96 eV, 59% of their mean size (0.35 eV without RPBE)", "signs": "agree"}, "desorption": {"about": "Whole, by detailed balance with an ideal gas, assuming that every collision sticks with no barrier, on 15 sites a nm². It may react sooner. The adsorbate's atoms vibrate harmonically on a rigid slab, with imaginary modes and those under 50 cm⁻¹ raised to that, which understates the entropy of what is loosely bound.", "°C": [200, 300, 400], "rev-vdW-DF2_zero_point_change_on_adsorbing_eV": -0.03, "free_energy_of_adsorption_at_10_Pa_eV": {"rev-vdW-DF2": [-3.16, -2.84, -2.53], "r²SCAN+rVV10": [-3.61, -3.29, -2.98], "optB88-vdW": [-2.88, -2.56, -2.25], "RPBE": [-1.58, -1.26, -0.95]}, "log10_rate_constant_per_s": {"rev-vdW-DF2": [-29.7, -21.0, -15.0], "r²SCAN+rVV10": [-34.5, -25.0, -18.4], "optB88-vdW": [-26.7, -18.6, -12.9], "RPBE": [-12.8, -7.1, -3.2], "range": [21.7, 17.9, 15.2], "range_without_RPBE": [7.8, 6.4, 5.5]}}, "in_rev-vdW-DF2": {"bonded": "C to 3 Mo; C to 4 Mo; C to 1 Mo (×2); C to 2 Mo; H to 1 Mo", "bonds_to_the_slab_Å": {"C1–Mo(s)": [2.17, 2.23, 2.29], "C3–Mo(s)": [2.32, 2.33, 2.42, 2.55], "C4–Mo(s)": [2.19], "C6–Mo(s)": [2.36, 2.4], "C8–Mo(s)": [2.52], "H9–Mo(s)": [2.03]}, "own_bonds_Å": {"C1–C3": 1.45, "C3–C4": 1.45, "C4–C6": 1.48, "C6–C8": 1.52, "C8–H9": 1.16}, "bader_charge_e": -1.65, "bader_charges_e": {"C1": -0.69, "C3": -0.49, "C4": -0.19, "C6": -0.3, "C8": -0.06}, "work_function_eV": {"clean": 4.45, "with_it": 3.97}, "d_band_centre_of_the_bonded_atoms_when_clean_eV": -0.2, "largest_move_of_a_slab_atom_Å": 0.13, "wavenumbers_cm-1": "128 153 200 260 285 320 345 360 392 478 515 614 689 742 840 865 934 1006 1035 1067 1099 1186 1266 1302 1332 1374 1516 2298 2881 2938 2978 2991 3010", "poses_and_their_eV_above_it_on_the_structures_mesh": [["C to 3 Mo; C to 4 Mo; C to 1 Mo (×2); C to 2 Mo; H to 1 Mo", 0.0], ["C to 3 Mo; C to 4 Mo; C to 1 Mo; C to 2 Mo; H to 1 Mo", 0.07], ["C to 3 Mo (×2); C to 2 Mo (×2); H to 1 Mo", 0.13], ["C to 3 Mo (×2); C to 1 Mo; C to 2 Mo", 0.17], ["C to 3 Mo (×3); C to 1 Mo", 0.46]], "structure_Å": "C1 0.00 0.00 0.49; H2 -0.34 0.43 1.46; C3 0.38 -1.40 0.53; C4 -0.02 -2.20 1.66; H5 -0.60 -1.71 2.45; C6 0.43 -3.60 1.89; H7 -0.15 -4.06 2.71; C8 1.92 -3.86 2.06; H9 2.44 -4.64 1.39; H10 2.51 -2.96 1.85; H11 2.14 -4.24 3.07; Mo(s) -1.07 -0.63 -1.42; Mo(s) 1.91 -0.13 -0.65; Mo(s) -0.05 1.81 -0.70; Mo(s) 0.98 -2.51 -1.44; Mo(s) -1.04 -3.31 0.07; Mo(s) 0.92 -5.14 0.12"}, "run_times": ["a search for a fragment's poses with the learned potential PET-MAD (77 atoms): 728 s on 16 vCPUs (Intel Xeon).", "relaxations with a learned potential, and not DFT (77 atoms): 25 s on one shared H100.", "rev-vdW-DF2 relaxation of a slab, 6 runs (66 to 77 atoms): 29 to 197 s each on 16 vCPUs (AMD EPYC, Intel Xeon).", "rev-vdW-DF2 single point on a slab, with a search for lower electronic states, 4 runs (66 to 77 atoms): 16 to 631 s each on 16 vCPUs (AMD EPYC, Intel Xeon).", "r²SCAN+rVV10 single point on a slab, with a search for lower electronic states, 2 runs (66 to 77 atoms): 117 to 358 s each on 16 vCPUs (AMD EPYC).", "optB88-vdW single point on a slab, with a search for lower electronic states, 2 runs (66 to 77 atoms): 36 to 97 s each on 16 vCPUs (AMD EPYC, Intel Xeon).", "RPBE single point on a slab, with a search for lower electronic states, 2 runs (66 to 77 atoms): 34 to 60 s each on 16 vCPUs (AMD EPYC).", "rev-vdW-DF2 force constants of an adsorbate by finite differences in the DFT code, 2 runs (77 atoms): 669 to 767 s each on 16 vCPUs (AMD EPYC, Intel Xeon)."]}